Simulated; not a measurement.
{"material": "amorphous SiO₂/largely crystalline HfO₂ with an oxide layer of 75% Rb and 25% Ti", "family": "dipole layers between amorphous silica and largely crystalline hafnia", "design": {"dopant": "Ti", "codopant": "Rb", "share": 75}, "added_cations_1e14_per_cm2": {"Rb": 5.44, "Ti": 1.81}, "method": "Learned potentials made this structure. NEP89 quenched the two films, and PET-MAD relaxed them, and then, with every mass set to 25 u, melted the middle of the stack at 5000 K, held it at 3200 K for 4.5 ps, cooled it to 1400 K in 9 ps and then to 100 K, and relaxed it. r²SCAN at 500 eV (PAW, Γ point, dipole correction) then relaxed it for up to 12 steps, towards 0.12 eV/Å. Atoms tagged 0 stayed where the potentials put them, and those tagged 2 moved as one body. The undoped stacks' and crystalline oxides' values were calculated beforehand in the DFT code, with the same PAW files. A threshold shift is the vacuum step of a blank, which is the same stack with a layer of HfO₂, less this stack's.", "check_against_measurements": "This method missed its check: for six elements, differences between mean shifts were 0.32 V off, where 0.25 was allowed and predicting no change gives 0.44. That supports a large change's direction, and not its size. The other quantities are unchecked. No measured shift was compared for Rb. Measured with Ti alone, in other stacks: about +0.25 V for 1 nm of its oxide (Maeng et al., Applied Physics Letters 96, 082905, 2010).", "limits": "There is no silicon channel, gate metal or fixed charge, and the layer was put at the interface by hand. The potentials have no explicit long-range electrostatics. PET-MAD's energies favour large dipoles more than r²SCAN's do, so it probably exaggerates differences between layers. The slab's free faces can set its gap. The melt's height is fixed by an assumed volume for each oxide, which the added thickness mostly repeats.", "note": "This is one small glass. Its step scatters from glass to glass by 0.6 to 1.2 V, depending on the layer, so only the mean of many is a prediction. A state's shares are as the DFT code divides it among the atoms, and another division would give other shares.", "zero_of_the_shifts": "The blank only adds HfO₂ to HfO₂, which should shift nothing, yet its vacuum step lies 0.26 ± 0.05 V from that of the stack with no layer, for an unknown cause. So the zero of these shifts is unsure by about that much, and those from the blank were mostly more negative than the measured ones.", "threshold_shift_of_all_cells_V": {"mean": -1.564, "standard_error": 0.106, "cells": 126, "mean_from_the_stack_with_no_layer": -1.302}, "r2SCAN": {"vacuum_step_hafnia_less_silica_eV": -1.009, "slab_gap_eV": 3.316, "highest_filled_state_shares": {"O": 0.94, "Si": 0.05, "Hf": 0.0, "Ti": 0.0, "Rb": 0.01}, "lowest_empty_state_shares": {"O": 0.24, "Si": 0.0, "Hf": 0.08, "Ti": 0.68, "Rb": 0.0}, "threshold_shift_V": -0.28, "largest_force_left_eV_per_angstrom": 0.092, "dopants": {"Rb": {"effective_coordination_number": 5.69, "oxygen_bond_angstrom": 2.886, "share_of_its_oxygens_on_Si": 0.64, "share_of_its_oxygens_on_Hf": 0.43}, "Ti": {"effective_coordination_number": 4.34, "oxygen_bond_angstrom": 1.865, "share_of_its_oxygens_on_Si": 0.44, "share_of_its_oxygens_on_Hf": 0.56}}, "Si_O_Si_bridges": 44, "oxygens_on_one_Si": 8, "O_O_bonds": 0}, "structure_from_the_learned_potentials": {"cell_angstrom": [10.5, 10.5, 29.0], "elements": "O O O Si O Si Si Si Si O O O Si O O Si O O Si O Si O O Si O Si O Si O Si O O O O O Si O O Si O Si O O O O O O Si O O O O O O O Si O Si Si Si Si O Si O O O O O Si O O O O Hf O Hf Hf O O O O O O O O O Hf Hf O O O Hf O Hf O O O O Hf O Hf O O O Hf O Hf Hf O O O O Hf Hf Hf O Hf Hf O Hf O O O Hf Hf Hf O O O Hf O Hf O O O O O O O O Hf O O O Ti Rb O Rb O Rb O Rb O Ti Rb Rb O O O", "tags": "101001111001011111000011000010001111110101010010000100011110101101010100221221221222211121211122222122112111212212211112111122121221112121111222111111111111111", "positions_angstrom": [[2.919, 5.273, 9.898], [8.64, 5.703, 7.511], [1.769, 9.683, 9.118], [5.654, 4.928, 6.701], [6.681, 10.021, 8.81], [6.199, 1.048, 9.089], [0.156, 5.152, 11.626], [2.826, 6.093, 11.283], [1.562, 4.772, 9.186], [6.353, 4.644, 8.148], [8.553, 8.902, 7.393], [9.997, 4.32, 12.784], [1.719, 0.686, 8.492], [4.883, 3.872, 13.79], [7.308, 6.631, 11.924], [8.804, 10.133, 11.637], [5.051, 0.95, 10.218], [9.883, 0.534, 12.37], [2.967, 1.622, 5.923], [2.766, 3.223, 5.612], [8.082, 9.222, 8.89], [2.188, 3.916, 7.981], [8.043, 7.801, 9.672], [2.407, 1.884, 11.282], [8.873, 7.211, 5.364], [7.969, 4.474, 8.358], [9.904, 9.843, 5.352], [2.728, 4.519, 6.565], [9.853, 6.383, 11.002], [0.227, 0.651, 5.893], [0.451, 7.987, 6.733], [4.494, 1.259, 5.429], [8.253, 2.643, 12.095], [8.882, 10.192, 9.979], [8.177, 4.379, 9.941], [2.781, 8.455, 9.306], [1.764, 1.704, 9.759], [5.048, 9.395, 12.142], [8.563, 2.838, 5.97], [3.55, 3.025, 11.481], [8.208, 5.837, 5.94], [7.256, 2.039, 9.757], [2.876, 1.287, 7.517], [5.987, 3.843, 11.312], [8.455, 3.114, 7.584], [5.592, 3.574, 5.836], [1.558, 5.793, 12.215], [9.53, 8.482, 6.179], [0.432, 0.506, 7.508], [6.58, 5.996, 5.893], [1.726, 0.815, 5.231], [2.565, 7.62, 10.709], [4.114, 5.325, 6.827], [0.811, 6.047, 8.52], [7.326, 1.817, 5.555], [6.092, 9.914, 13.312], [2.988, 0.352, 11.564], [4.642, 4.011, 12.254], [4.335, 10.199, 10.935], [1.43, 6.865, 7.268], [7.412, 3.22, 10.878], [1.761, 5.754, 6.116], [8.518, 7.278, 11.21], [0.585, 4.2, 10.321], [8.563, 4.352, 5.284], [4.166, 5.645, 12.039], [5.712, 1.647, 7.668], [4.198, 9.145, 9.668], [5.797, 2.002, 6.097], [9.16, 8.587, 11.986], [2.737, 7.598, 7.898], [9.898, 2.016, 5.589], [8.141, 3.014, 21.956], [9.615, 10.013, 23.34], [3.813, 8.611, 16.295], [9.617, 3.013, 23.34], [1.778, 8.263, 22.237], [6.392, 8.266, 20.045], [0.411, 4.761, 23.708], [2.891, 6.513, 21.953], [1.693, 1.211, 20.093], [5.612, 6.515, 21.759], [8.47, 1.264, 23.769], [3.218, 4.763, 23.767], [8.139, 6.516, 21.957], [6.894, 2.971, 18.26], [2.888, 1.097, 18.201], [5.152, 10.053, 16.004], [0.41, 8.264, 23.711], [1.256, 8.3, 20.044], [5.61, 10.014, 21.76], [5.593, 10.063, 19.63], [3.803, 7.092, 18.974], [0.489, 6.481, 19.576], [0.364, 3.012, 21.753], [5.659, 1.263, 23.716], [2.893, 3.014, 21.952], [8.47, 8.266, 23.769], [4.364, 3.012, 23.343], [1.395, 4.771, 20.086], [7.028, 1.265, 22.244], [3.217, 1.264, 23.766], [5.408, 0.584, 14.226], [6.852, 1.132, 20.147], [7.029, 4.764, 22.243], [7.018, 4.802, 20.146], [5.507, 6.361, 19.545], [0.232, 10.132, 19.58], [0.362, 10.012, 21.754], [4.574, 4.456, 19.415], [0.362, 6.514, 21.754], [8.471, 4.766, 23.768], [8.102, 1.011, 18.435], [7.026, 8.265, 22.246], [1.78, 4.762, 22.237], [9.083, 9.74, 18.634], [2.742, 8.34, 17.93], [10.26, 6.226, 16.458], [0.902, 4.725, 15.931], [4.362, 10.013, 23.344], [3.771, 9.794, 18.949], [4.458, 1.693, 19.352], [1.291, 6.894, 17.738], [7.901, 4.782, 18.218], [1.779, 1.264, 22.237], [9.615, 6.514, 23.34], [9.742, 3.785, 18.478], [5.659, 4.763, 23.713], [10.063, 7.503, 15.148], [4.362, 6.512, 23.343], [5.614, 3.013, 21.759], [10.297, 3.134, 16.432], [1.456, 10.056, 17.945], [6.379, 10.358, 17.69], [3.217, 8.263, 23.765], [7.363, 10.395, 12.405], [0.41, 1.264, 23.708], [9.655, 1.432, 19.74], [9.336, 6.37, 18.522], [10.084, 2.284, 14.626], [0.552, 2.922, 19.624], [2.89, 10.014, 21.953], [8.139, 10.014, 21.956], [5.658, 8.263, 23.718], [5.614, 3.086, 19.696], [3.637, 4.762, 16.042], [6.356, 8.905, 14.563], [1.261, 8.73, 13.134], [1.288, 2.261, 12.344], [6.992, 6.236, 14.445], [1.401, 2.487, 17.754], [9.129, 9.951, 15.195], [8.763, 4.71, 16.315], [10.042, 2.416, 12.853], [7.018, 2.714, 14.762], [5.61, 6.645, 9.91], [3.89, 0.994, 16.539], [6.452, 6.074, 17.828], [8.911, 1.673, 16.83]]}, "structure_after_r2SCAN": {"cell_angstrom": [10.5, 10.5, 29.0], "elements": "O O O Si O Si Si Si Si O O O Si O O Si O O Si O Si O O Si O Si O Si O Si O O O O O Si O O Si O Si O O O O O O Si O O O O O O O Si O Si Si Si Si O Si O O O O O Si O O O O Hf O Hf Hf O O O O O O O O O Hf Hf O O O Hf O Hf O O O O Hf O Hf O O O Hf O Hf Hf O O O O Hf Hf Hf O Hf Hf O Hf O O O Hf Hf Hf O O O Hf O Hf O O O O O O O O Hf O O O Ti Rb O Rb O Rb O Rb O Ti Rb Rb O O O", "tags": "101001111001011111000011000010001111110101010010000100011110101101010100221221221222211121211122222122112111212212211112111122121221112121111222111111111111111", "positions_angstrom": [[2.928, 5.304, 9.869], [8.64, 5.703, 7.511], [1.754, 9.682, 9.123], [5.654, 4.928, 6.701], [6.681, 10.021, 8.81], [6.216, 1.054, 9.073], [0.178, 5.147, 11.64], [2.856, 6.107, 11.262], [1.569, 4.777, 9.183], [6.353, 4.644, 8.148], [8.553, 8.902, 7.393], [10.073, 4.274, 12.797], [1.719, 0.686, 8.492], [4.791, 3.797, 13.736], [7.278, 6.665, 11.944], [8.84, 10.13, 11.579], [5.072, 0.966, 10.202], [9.977, 0.511, 12.233], [2.967, 1.622, 5.923], [2.766, 3.223, 5.612], [8.082, 9.222, 8.89], [2.188, 3.916, 7.981], [8.05, 7.808, 9.686], [2.458, 1.856, 11.254], [8.873, 7.211, 5.364], [7.969, 4.474, 8.358], [9.904, 9.843, 5.352], [2.728, 4.519, 6.565], [9.829, 6.353, 11.034], [0.227, 0.651, 5.893], [0.451, 7.987, 6.733], [4.494, 1.259, 5.429], [8.326, 2.617, 12.023], [8.906, 10.199, 9.931], [8.19, 4.389, 9.936], [2.784, 8.467, 9.283], [1.759, 1.694, 9.763], [5.137, 9.303, 11.97], [8.563, 2.838, 5.97], [3.584, 3.021, 11.358], [8.208, 5.837, 5.94], [7.278, 2.043, 9.726], [2.876, 1.287, 7.517], [6.034, 3.822, 11.335], [8.455, 3.114, 7.584], [5.592, 3.574, 5.836], [1.584, 5.818, 12.187], [9.53, 8.482, 6.179], [0.432, 0.506, 7.508], [6.58, 5.996, 5.893], [1.726, 0.815, 5.231], [2.634, 7.647, 10.705], [4.114, 5.325, 6.827], [0.811, 6.047, 8.52], [7.326, 1.817, 5.555], [6.099, 9.864, 13.185], [3.042, 0.324, 11.532], [4.637, 3.982, 12.195], [4.369, 10.18, 10.854], [1.43, 6.865, 7.268], [7.446, 3.212, 10.85], [1.761, 5.754, 6.116], [8.511, 7.274, 11.23], [0.609, 4.201, 10.331], [8.563, 4.352, 5.284], [4.2, 5.626, 11.993], [5.712, 1.647, 7.668], [4.203, 9.182, 9.555], [5.797, 2.002, 6.097], [9.174, 8.591, 11.96], [2.737, 7.598, 7.898], [9.898, 2.016, 5.589], [7.915, 2.764, 21.704], [9.389, 9.763, 23.089], [3.647, 8.479, 15.996], [9.391, 2.764, 23.089], [1.552, 8.013, 21.986], [6.194, 8.03, 19.796], [0.185, 4.512, 23.457], [2.665, 6.263, 21.701], [1.492, 0.949, 19.846], [5.386, 6.265, 21.508], [8.244, 1.015, 23.518], [2.992, 4.514, 23.516], [7.913, 6.267, 21.705], [6.667, 2.76, 18.007], [2.685, 0.846, 17.982], [4.994, 9.933, 15.791], [0.184, 8.014, 23.46], [1.063, 8.058, 19.804], [5.384, 9.764, 21.508], [5.39, 9.824, 19.388], [3.644, 6.865, 18.642], [0.324, 6.236, 19.321], [0.138, 2.763, 21.501], [5.433, 1.013, 23.464], [2.667, 2.764, 21.701], [8.244, 8.016, 23.518], [4.138, 2.762, 23.091], [1.202, 4.518, 19.843], [6.802, 1.015, 21.993], [2.991, 1.014, 23.514], [5.286, 0.497, 14.034], [6.651, 0.894, 19.898], [6.803, 4.514, 21.991], [6.821, 4.572, 19.898], [5.316, 6.135, 19.283], [0.034, 9.87, 19.317], [0.136, 9.762, 21.502], [4.379, 4.228, 19.152], [0.136, 6.264, 21.502], [8.245, 4.516, 23.517], [7.918, 0.784, 18.196], [6.8, 8.015, 21.994], [1.554, 4.512, 21.986], [8.904, 9.512, 18.328], [2.574, 8.113, 17.612], [10.116, 6.026, 16.202], [0.757, 4.501, 15.771], [4.136, 9.763, 23.092], [3.575, 9.544, 18.688], [4.25, 1.445, 19.129], [1.114, 6.68, 17.501], [7.717, 4.571, 17.979], [1.553, 1.014, 21.985], [9.389, 6.264, 23.089], [9.513, 3.536, 18.306], [5.433, 4.513, 23.462], [10.068, 7.323, 14.904], [4.136, 6.262, 23.092], [5.388, 2.763, 21.507], [10.125, 2.946, 16.271], [1.264, 9.812, 17.675], [6.19, 10.152, 17.471], [2.991, 8.014, 23.514], [7.406, 10.413, 12.368], [0.184, 1.014, 23.457], [9.466, 1.168, 19.499], [9.162, 6.133, 18.296], [10.066, 2.052, 14.501], [0.355, 2.671, 19.403], [2.664, 9.764, 21.702], [7.913, 9.765, 21.705], [5.432, 8.014, 23.467], [5.414, 2.85, 19.441], [3.458, 4.07, 16.064], [6.336, 8.864, 14.443], [1.311, 8.748, 13.121], [1.394, 2.235, 12.368], [6.529, 6.141, 14.391], [1.219, 2.263, 17.542], [9.087, 9.742, 15.055], [8.604, 4.507, 16.094], [10.112, 2.365, 12.765], [6.991, 2.583, 14.508], [5.624, 6.68, 9.873], [3.713, 0.857, 16.331], [6.272, 5.862, 17.577], [8.685, 1.498, 16.597]]}, "run_times": ["melt and quench of 2 cells with the learned potential PET-MAD, 64 runs (159 atoms): 2,963 to 5,869 s each on 4 vCPUs (AMD EPYC, Intel Xeon).", "r²SCAN relaxation, 126 runs (159 atoms): 98 to 1,283 s each on 16 vCPUs (AMD EPYC, Intel Xeon).", "HSE06 single point, 4 runs (159 atoms): 597 to 708 s each on 16 vCPUs (AMD EPYC)."]}